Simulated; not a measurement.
{"formula": "Ge3N4", "space_group": "Fd-3m", "property": "point defect", "of": {"defect": "interstitial N"}, "method": {"name": "r²SCAN supercell at one k-point, searched from several starting structures in PBEsol, relaxed in VASP, given its energies by single points in our DFT code, corrected for its size, and set against HSE06's band edges", "program": "VASP 6.6.1 for the supercells' structures, with our DFT code for their energies, our DFT code for the band edges and the permittivity, and pydefect 0.10.1 for the correction", "known_error": "This sort of defect wasn't checked systematically, but donors' levels deeper than 0.1 eV were 0.4 eV from measured ones on average, and anion vacancies' 0.6 eV; formation energies were 0.5 eV off for Schottky and Frenkel pairs, nearly all in halides, and a like calculation of neutral oxygen vacancies was 0.8 eV off. All those tests but the oxygen vacancies' had VASP's energies for the supercells, and not our DFT code's. The cells weren't relaxed again in our DFT code, which would usually change the energies only slightly. A capture's relaxation and emission peak are more sensitive to that."}, "notes": ["The remaining notes are on the crystal's structure and ground state.", "The gap in r²SCAN is typically 20 to 30% too narrow, by our tests."], "caution": "Some of these results are doubtful; see the notes after them.", "structure": {"origin_choice": 2, "cell": {"a": 8.215}, "sites": [["Ge", "8a", 0.125, 0.125, 0.125], ["Ge", "16d", 0.5, 0.5, 0.5], ["N", "32e", 0.2581, 0.2581, 0.2581]], "relaxed_in": "r²SCAN", "starting_structure": "a calculated one from the Materials Project"}, "values": {"host_band_gap_eV": 3.44, "stable_charges": [3, 2, 1, 0, -1], "further_charges_may_be_stable": true, "transition_levels": [{"charges": "+3/+2", "above_valence_band_eV": 0.94, "below_conduction_band_eV": 2.5}, {"charges": "+2/+1", "above_valence_band_eV": 1.08, "below_conduction_band_eV": 2.35}, {"charges": "+1/0", "above_valence_band_eV": 1.75, "below_conduction_band_eV": 1.69}, {"charges": "0/-1", "above_valence_band_eV": 2.22, "below_conduction_band_eV": 1.22}], "formation_energy_with_fermi_level_at_valence_band_top_eV": {"+3": 1.44, "+2": 2.38, "+1": 3.47, "0": 5.22, "-1": 7.44, "-2": 11.65}, "formation_energy_with_fermi_level_in_mid_gap_eV": 5.19, "growth_for_these_energies": {"chemical_potentials_from_elements_at_0_K_eV": {"N": -0.1}, "in_equilibrium_with": ["elemental Ge"]}, "unpaired_electrons": {"+3": 0, "+2": 1, "+1": 0, "0": 1, "-1": 0}, "capture_of_a_carrier": {"charge_before": 0, "captures": "hole", "zero_phonon_line_eV": 1.75, "relaxation_energy_eV": 0.78, "mean_phonon_energy_meV": 83, "huang_rhys_factor": null, "classical_barrier_to_nonradiative_capture_eV": 0.3, "emission_peak_if_radiative_eV": 0.97, "emission_width_at_300_K_eV": 0.62}}, "ground_state": {"method": "r²SCAN", "program": "our DFT code", "energy_above_hull_meV_per_atom": 108, "magnetic_order": "none"}, "notes_on_the_results": {"notes": ["Charges from +3 to −3 were calculated, in a supercell of 84 atoms whose images lie 10.1 Å apart. There, at one mean-value k-point, away from Γ, VASP relaxed 27 defect structures with PBEsol, and then, with r²SCAN, the best at each charge that the defect held. A relaxation stops, often at its first step in the second functional, once it is predicted to gain under 4 meV more in the first or 8 meV in the second, and that gain is counted. One that runs out of steps may have up to 50 meV left. The size correction (after Kumagai and Oba) uses a static permittivity of 14.8.", "Aligned by the mean electrostatic potential, HSE06's valence-band top lies 0.55 eV below r²SCAN's, and its conduction-band bottom 0.21 eV above r²SCAN's, whose gap is 2.68 eV with the supercell's settings. Unless it is said below, a deep level stays put while those edges move, so its depth changes by that edge's shift.", "The formation energies and levels are from single points in our DFT code with r²SCAN, at the same k-point, on the structures that VASP relaxed: the perfect cell's and the defect's at charges of +3, +2, +1, 0, −1, −2 and −3, and also as the trapped hole distorts it. The elements' energies are our DFT code's too, as the chemical potentials are. The structures, the spins, the orbitals that decide which states count and the relaxation that follows a capture are VASP's. So are r²SCAN's own gap and band edges above.", "At a charge of −1, it has 1 N at 1.37 Å. At a charge of 0, with one unpaired electron and 61% of the atoms' spin on two N, it has 1 N at 1.33 Å, and one N atom has moved 0.7 Å away from it. At a charge of +1, it has 1 N at 1.23 Å. At a charge of +2, with one unpaired electron and 55% of the atoms' spin on two N, it has 1 N at 1.17 Å. At a charge of +3, it has 3 N at 1.42 to 1.52 Å, and one Ge atom has moved 0.9 Å away from it.", "By these energies the crystal can't form from N₂ at 1000 K and 1 bar (−1.03 eV for N), so the growth that needs the least of that gas is taken, whether or not it is the best. From its element at 0 K, whatever else that would form, it costs 0.10 eV less.", "At a charge of 0 the defect can capture a hole from the valence-band top, which frees 1.75 eV. The atoms then move, by 6.4 amu^½ Å in mass-weighted distance, and give 0.78 eV to phonons, so the emission peaks at 0.97 eV. Of that relaxation, 0.17 eV is the correction for the cell's size, mostly for the ions' polarisation beyond it. The motion and its forces are only those within the cell. By the forces that set off that motion, the phonons' mean energy is 83 meV, and so the Huang–Rhys factor is 9.3. That makes the band 0.60 eV wide at half its height in the cold, and 0.62 eV at 300 K. The two states' parabolas cross 0.30 eV up, which is the classical barrier to capture without light. Any error in HSE06's gap passes into these energies. Stiff modes rule the phonons' mean energy, and far softer ones the atoms' motion, so that Huang–Rhys factor can't be trusted. In our tests in GaN, this method's emission peaks were 0.15 to 0.9 eV too low.", "The search stops at a charge of +3, though the defect has more electrons to lose. So a level may be missing, and the formation energy too high where the Fermi level is low.", "With the Fermi level at the valence-band top, the formation energy is 17.48 eV at a charge of −3. By these runs that charge is never stable, and in a larger cell the defect may not keep it.", "At a charge of −2, where it isn't stable, the last carriers may be the band's own, which only so small a cell holds near the defect. The charge +2 is stable by only 0.07 eV, which is within this method's error, so it may not be stable at all. Each charge's spin was chosen in PBEsol, at a k-point that splits degenerate levels, so a higher one may be the true one. Only its likeliest places were calculated, so a lower one may have been missed. Only the nearest neighbours are listed, so longer bonds may be left out. HSE06 often makes so wide a gap too narrow, by a few tenths of an eV or, in the widest, by over 2 eV, so levels may lie further from one edge or both than is given, and one just inside the true gap may be missed. The edges' error also passes into the formation energies of charged states, and of those with a shallow or localised carrier.", "The remaining notes are on the crystal's structure and ground state.", "The crystal lies 108 meV per atom above another structure of this formula, one from the Materials Project in space group P31c."]}, "run_times": {"this_property": ["Our DFT code, r²SCAN single point, 10 runs: from 5 s (14 atoms, 4×4×4 k-mesh) to 41 s (85 atoms, 1 k-point, spin-polarised, charged cell) on 4 vCPUs, summing to 4.1 min.", "Our DFT code, HSE06 single point with band energies (14 atoms, 4×4×4 k-mesh, bands at 1 k-point): 16 s on 16 vCPUs (AMD EPYC).", "Our DFT code, r²SCAN single point with band energies, 2 runs (14 atoms, 5×5×5 k-mesh): 6 s (bands at 4 k-points) and 11 s (bands at 16 k-points) on 4 vCPUs.", "Our DFT code, r²SCAN DFPT Γ-point phonons, permittivity and Born charges with their ground state (14 atoms, 5×5×5 k-mesh, further k-points of its own for the field's response): 42 s on 4 vCPUs (AMD EPYC 9R45).", "pydefect, finite-size charge corrections, 40 runs: 2 to 4 s each on 4 vCPUs, summing to 93 s.", "Its runs, timed or not, include those on the perfect crystal, and any on an element, but not those behind its hull of competing phases."]}}